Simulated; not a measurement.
{"series": "Ru(tmm)(CO)* → Ru(tmm)* + CO* (tmm is trimethylenemethane, C4H6), on the clean faces of conductors", "what_changes": "the face", "about": "These values are gathered from the members' own records, and the series may have further members that aren't given here. A pair of members is compared in the methods that have both. The methods disagree on it if two put it in opposite orders, each by more than any stated margin, and it's otherwise too close to tell if one is within that margin. Signs are counted likewise. A percentage is null where the mean size is within the margin. Agreement between methods doesn't show that they're right.", "quantities": [{"quantity": "the reaction's energy, in eV", "methods_and_checks": ["Plane-wave PAW DFT. rev-vdW-DF2 made the structures and vibrations, from starts that learned potentials proposed, and r²SCAN+rVV10, optB88-vdW and RPBE are single points on those structures. optB88-vdW is close kin to rev-vdW-DF2, so their agreement shows little, and RPBE has no dispersion, so it binds large fragments too weakly. A star marks what is adsorbed. Each fragment is alone in its cell on a clean face, where a film that grows is crowded and rough. Energies are electronic, with no zero-point energy unless they say so. Against 9 binding energies of H, O and small molecules on Ru, Rh and Ir, derived from measurements, the mean absolute error was 0.33 eV (29% of the mean size) in rev-vdW-DF2, 0.49 (43%) in r²SCAN+rVV10, 0.33 (29%) in optB88-vdW and 0.29 (25%) in RPBE. In rev-vdW-DF2, all of them were too strong. RPBE's error is mostly that of NH₃ and two alkanes, which it binds too weakly or not at all. In rev-vdW-DF2, 7 differences between them of over 0.2 eV (0.61 on average) were 25% off, and 100% had the right sign. So rev-vdW-DF2 missed our pass mark (0.2 eV and 25%, with differences under 50% off and 85% right in sign). Trends between faces are barely tested. No measured case had a halogen, a precursor or a large ligand, or was on Mo or a compound. In all 26 whole reactions that were checked against tabulated enthalpies (of metal halides, carbonyls and RuO₄), all four methods put the way from the gaseous precursor to the film too far uphill, by a mean 1.6 to 1.9 eV a molecule (47% to 57% of the mean size). Their spread doesn't show this error, and how it's shared among the steps is unknown."], "members": [{"member": "CsCl-type RuSi(110)", "rev-vdW-DF2": 0.32, "r²SCAN+rVV10": 0.35, "optB88-vdW": 0.27, "RPBE": 0.17}, {"member": "Ru(0001)", "rev-vdW-DF2": 0.23, "r²SCAN+rVV10": 0.2, "optB88-vdW": 0.21, "RPBE": 0.16}, {"member": "Ru(10-11)", "rev-vdW-DF2": -0.11, "r²SCAN+rVV10": -0.15, "optB88-vdW": -0.09, "RPBE": -0.12}, {"member": "Ru(10-15)", "rev-vdW-DF2": 0.01, "r²SCAN+rVV10": -0.03, "optB88-vdW": 0.09, "RPBE": 0.27}, {"member": "RuAl(100)", "rev-vdW-DF2": 1.4, "r²SCAN+rVV10": 1.55, "optB88-vdW": 1.32, "RPBE": 1.22}, {"member": "RuAl(110)", "rev-vdW-DF2": -0.2, "r²SCAN+rVV10": -0.19, "optB88-vdW": -0.2, "RPBE": -0.26}], "agreement": {"margin": 0.05, "all methods but RPBE": {"on_each_member's_sign": {"agree": 5, "disagree": 0, "too_close_to_tell": 1}, "on_each_pair's_order": {"agree": 14, "disagree": 0, "too_close_to_tell": 1}}, "all methods": {"on_each_member's_sign": {"agree": 5, "disagree": 0, "too_close_to_tell": 1}, "on_each_pair's_order": {"agree": 11, "disagree": 2, "too_close_to_tell": 2}}, "r²SCAN+rVV10 against rev-vdW-DF2": {"on_each_member's_sign": {"agree": 5, "disagree": 0, "too_close_to_tell": 1}, "on_each_pair's_order": {"agree": 14, "disagree": 0, "too_close_to_tell": 1}, "mean_difference": 0.0133, "mean_absolute_difference_as_percent_of_the_mean_size": 13.2, "mean_absolute_difference_in_changes_between_members_as_percent_of_their_mean_size": 12.6}, "optB88-vdW against rev-vdW-DF2": {"on_each_member's_sign": {"agree": 5, "disagree": 0, "too_close_to_tell": 1}, "on_each_pair's_order": {"agree": 15, "disagree": 0}, "mean_difference": -0.00833, "mean_absolute_difference_as_percent_of_the_mean_size": 11.0, "mean_absolute_difference_in_changes_between_members_as_percent_of_their_mean_size": 10.8}, "RPBE against rev-vdW-DF2": {"on_each_member's_sign": {"agree": 5, "disagree": 0, "too_close_to_tell": 1}, "on_each_pair's_order": {"agree": 12, "disagree": 2, "too_close_to_tell": 1}, "mean_difference": -0.035, "mean_absolute_difference_as_percent_of_the_mean_size": 32.2, "mean_absolute_difference_in_changes_between_members_as_percent_of_their_mean_size": 27.7}}}, {"quantity": "the barrier, as the rise from the reactants to the highest of them, the top and the products, in eV", "methods_and_checks": ["Plane-wave PAW DFT. rev-vdW-DF2 made the structures and vibrations, from starts that learned potentials proposed, and r²SCAN+rVV10, optB88-vdW and RPBE are single points on those structures. optB88-vdW is close kin to rev-vdW-DF2, so their agreement shows little, and RPBE has no dispersion, so it binds large fragments too weakly. A star marks what is adsorbed. Each fragment is alone in its cell on a clean face, where a film that grows is crowded and rough. Energies are electronic, with no zero-point energy unless they say so. Against 15 barriers of small molecules on Ru, Rh, Ir and NiAl, derived from measurements (three are those of functionals that match molecular beams, one of them RPBE), the mean absolute error was 0.41 eV (46% of the mean size) in rev-vdW-DF2, 0.50 (55%) in r²SCAN+rVV10, 0.35 (39%) in optB88-vdW and 0.16 (18%) in RPBE. On average rev-vdW-DF2 put the 7 from the gas 0.56 eV (77%) too low, the 5 splittings on the surface 0.29 eV (31%) too low and the 3 recombinations 0.28 eV (22%) too high. In rev-vdW-DF2, 29 differences between them of over 0.2 eV (0.87 on average) were 58% off, and 86% had the right sign. So rev-vdW-DF2 missed our pass mark (0.2 eV and 25%, with differences under 50% off and 85% right in sign). RPBE met it. Trends between faces are barely tested. No measured case had a halogen, a precursor or a large ligand, or was on Mo or a silicide. In all 26 whole reactions that were checked against tabulated enthalpies (of metal halides, carbonyls and RuO₄), all four methods put the way from the gaseous precursor to the film too far uphill, by a mean 1.6 to 1.9 eV a molecule (47% to 57% of the mean size). Their spread doesn't show this error, and how it's shared among the steps is unknown."], "members": [{"member": "CsCl-type RuSi(110)", "rev-vdW-DF2": 0.53, "r²SCAN+rVV10": 0.55, "optB88-vdW": 0.47, "RPBE": 0.29}, {"member": "Ru(0001)", "rev-vdW-DF2": 0.48, "r²SCAN+rVV10": 0.53, "optB88-vdW": 0.4, "RPBE": 0.44}, {"member": "Ru(10-11)", "rev-vdW-DF2": 0.2, "r²SCAN+rVV10": 0.22, "optB88-vdW": 0.11, "RPBE": 0.09}, {"member": "Ru(10-15)", "rev-vdW-DF2": 0.26, "r²SCAN+rVV10": 0.25, "optB88-vdW": 0.26, "RPBE": 0.27}, {"member": "RuAl(100)", "rev-vdW-DF2": 1.48, "r²SCAN+rVV10": 1.55, "optB88-vdW": 1.47, "RPBE": 1.6}, {"member": "RuAl(110)", "rev-vdW-DF2": 0.25, "r²SCAN+rVV10": 0.21, "optB88-vdW": 0.26, "RPBE": 0.27}], "agreement": {"margin": 0.05, "all methods but RPBE": {"on_each_member's_sign": {"agree": 6, "disagree": 0}, "on_each_pair's_order": {"agree": 11, "disagree": 0, "too_close_to_tell": 4}}, "all methods": {"on_each_member's_sign": {"agree": 6, "disagree": 0}, "on_each_pair's_order": {"agree": 9, "disagree": 1, "too_close_to_tell": 5}}, "r²SCAN+rVV10 against rev-vdW-DF2": {"on_each_member's_sign": {"agree": 6, "disagree": 0}, "on_each_pair's_order": {"agree": 11, "disagree": 0, "too_close_to_tell": 4}, "mean_difference": 0.0183, "mean_absolute_difference_as_percent_of_the_mean_size": 6.6, "mean_absolute_difference_in_changes_between_members_as_percent_of_their_mean_size": 9.8}, "optB88-vdW against rev-vdW-DF2": {"on_each_member's_sign": {"agree": 6, "disagree": 0}, "on_each_pair's_order": {"agree": 12, "disagree": 0, "too_close_to_tell": 3}, "mean_difference": -0.0383, "mean_absolute_difference_as_percent_of_the_mean_size": 7.8, "mean_absolute_difference_in_changes_between_members_as_percent_of_their_mean_size": 10.6}, "RPBE against rev-vdW-DF2": {"on_each_member's_sign": {"agree": 6, "disagree": 0}, "on_each_pair's_order": {"agree": 10, "disagree": 0, "too_close_to_tell": 5}, "mean_difference": -0.04, "mean_absolute_difference_as_percent_of_the_mean_size": 16.9, "mean_absolute_difference_in_changes_between_members_as_percent_of_their_mean_size": 30.0}}}]}